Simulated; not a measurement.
{"formula": "PaC2", "space_group": "I4/mmm", "property": "surface energy and work function", "of": {"face": "(1 1 0)", "termination": "PaC2, with PaC2 at 2.56 Å beneath it as cut"}, "method": {"name": "r²SCAN on a slab", "program": "dft", "known_error": "In our r²SCAN tests, work functions were 0.2 eV too low on average and up to 0.7 (37 faces of 16 crystals), and five elements' mean surface energies within 21% of measurement; compounds' are untested."}, "notes": ["The slab has no spin, so any moment that Pa would take up at the face is left out.", "The surface stress is rough: in our test on one face of a metal, it went from 0.8 to 1.9 N/m with the mesh and the thickness.", "The cut breaks 25.6 Pa–C (2.65 Å) and 12.8 Pa–Pa (3.62 Å) bonds per nm², for the two new faces together.", "The slab is bare and stoichiometric. A learned potential (PET-OMat) chose its cut and starting positions, from which r²SCAN relaxed it. A reconstruction may have been missed, and no other thickness was tried.", "The values leave out spin–orbit coupling.", "The remaining notes are on the crystal's structure and ground state.", "A real form can lie above another if it is made at high pressure or temperature. DFT can also misrank two forms, as r²SCAN puts rutile above anatase, and hcp Co above bcc.", "Few compounds of Pa have been made, so a missing competing phase is likelier than usual.", "DFT can miss strong correlation in the 5f bands of protactinium, so the real states at the Fermi level may be quite different."], "caution": "The crystal's structure or ground state is in some doubt; see the notes after the results.", "structure": {"cell": {"a": 3.623, "c": 6.096}, "sites": [["Pa", "2a", 0, 0, 0], ["C", "4e", 0, 0, 0.3884]], "relaxed_in": "r²SCAN", "starting_structure": "a calculated one from the Materials Project", "slab": {"atoms": 18, "thickness_A": 15.4, "surface_cell": {"a": 3.98, "b": 3.98, "gamma": 99.9}}}, "values": {"surface_energy_J_per_m2": 1.25, "work_function_eV": 2.27, "tensile_surface_stress_averaged_over_directions_N_per_m": 1.9, "outer_atoms_move_out_from_slab_middle_A": {"C": 0.02, "Pa": -0.14}}, "ground_state": {"method": "r²SCAN", "program": "dft", "energy_above_hull_meV_per_atom": 17, "magnetic_order": "none"}, "notes_on_the_results": {"notes": ["The remaining notes are on the crystal's structure and ground state.", "The crystal lies 17 meV per atom above another structure of this formula, one built by analogy with a form of ThC₂, in space group C2/c."]}, "run_times": {"this_property": ["The learned potential PET-OMat, first guess at the structure, which DFT may not use (3 atoms): 8 s on 4 vCPUs (AMD EPYC).", "The learned potential PET-OMat, screening and relaxations of candidate slabs, 3 runs (at most 112 atoms): from 28 s (1 face) to 3.7 min (13 faces) on 16 vCPUs (AMD EPYC), summing to 4.7 min.", "r²SCAN relaxation in a fixed cell, 4 runs (cell with vacuum): from 13 s (18 atoms, 100 k-points, 5 steps) to 1.8 min (30 atoms, 60 k-points, 14 steps) on 16 vCPUs, summing to 2.6 min.", "r²SCAN single point, 4 runs: from 9 s (18 atoms, 196 k-points, cell with vacuum) to 48 s (30 atoms, 126 k-points, cell with vacuum) on 16 vCPUs (AMD EPYC), summing to 89 s.", "r²SCAN single point, 4 runs: from 35 s (3 atoms, 5,096 k-points) to 84 s (3 atoms, 4,725 k-points) on 4 vCPUs (Intel Xeon), summing to 3.4 min.", "Together these used 2.6 vCPU-hours.", "These runs were for 4 cuts of its faces together."]}}